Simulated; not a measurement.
{"formula": "Sr2CaTe3", "space_group": "P-3m1", "property": "Seebeck coefficient against doping and temperature", "of": {"carriers": "holes"}, "method": {"name": "Boltzmann equation at a constant relaxation time, on HSE06's bands with spin–orbit coupling, as our own script fitted them to its levels and r²SCAN's", "program": "The DFT code and BoltzTraP2 26.3.1", "known_error": "In our only tests with gaps over 1 eV in r²SCAN, on three oxides and TiCoSb, whose gaps reach 2.2 eV, it fell short of all 14 measured coefficients, typically by a third. Our checks add no k-points between the lines that a note describes, so a value can occasionally be off by several times what they show, above all where many bands cross near an edge, as in a supercell."}, "notes": ["Each mass is that of one parabolic band with as many holes and the same conductivity or Seebeck coefficient.", "The values without an axis are for grains of all orientations side by side.", "While one sign of carrier conducts, the coefficient depends on how the relaxation time changes with energy, and not on its length. The second set of values has scattering in proportion to the density of states, which in doped crystals missed measurements by more, nearly always falling short, and sometimes had the wrong sign.", "The highest power factor is sought among the dopings of 10¹⁷ to 10²¹ per cm³ that give the coefficient the carriers' own sign, and leave the Fermi level within 0.5 eV of the gap.", "Doping only moves the Fermi level in the static crystal's bands, which is crude at 10²¹ per cm³. Phonon drag and polarons are left out, and whether the crystal can be so doped or so heated isn't calculated.", "The remaining notes are on the crystal's structure and ground state.", "The gap in r²SCAN+rVV10 is typically 20 to 30% too narrow, by our tests.", "With spin–orbit coupling a gap in r²SCAN+rVV10 is usually too narrow, so it needn't be nearer the real one than the gap without."], "structure": {"cell": {"a": 4.637, "c": 11.369}, "sites": [["Sr", "2d", "1/3", "2/3", 0.3283], ["Ca", "1a", 0, 0, 0], ["Te", "1b", 0, 0, 0.5], ["Te", "2d", "1/3", "2/3", 0.8442]], "relaxed_in": "r²SCAN+rVV10", "starting_structure": "a calculated one from the Open Quantum Materials Database"}, "values": {"net_doping_per_cm3": [1e+18, 1e+19, 1e+20, 1e+21], "seebeck_coefficient_microvolt_per_K": {"300 K": [452, 259, 97, 21], "600 K": [545, 348, 165, 45], "900 K": [600, 402, 212, 68]}, "seebeck_coefficient_with_scattering_by_density_of_states_microvolt_per_K": {"300 K": [391, 205, 62, 0], "600 K": [488, 292, 116, 6], "900 K": [540, 343, 156, 16]}, "seebeck_coefficient_by_axis_microvolt_per_K": {"a": {"300 K": [454, 260, 97, 25], "600 K": [545, 348, 165, 50], "900 K": [601, 404, 214, 75]}, "c": {"300 K": [448, 257, 97, 14], "600 K": [544, 348, 165, 33], "900 K": [597, 399, 209, 54]}}, "conductivity_over_relaxation_time_1e18_per_ohm_m_s": {"300 K": [0.055, 0.55, 5.2, 37], "600 K": [0.052, 0.52, 4.9, 35], "900 K": [0.048, 0.48, 4.6, 33]}, "conductivity_over_relaxation_time_by_axis_1e18_per_ohm_m_s": {"a": {"300 K": [0.055, 0.55, 5.2, 37], "600 K": [0.052, 0.52, 4.9, 36], "900 K": [0.048, 0.48, 4.6, 35]}, "c": {"300 K": [0.056, 0.55, 5.2, 35], "600 K": [0.052, 0.52, 4.9, 33], "900 K": [0.048, 0.47, 4.6, 31]}}, "undoped_seebeck_coefficient_microvolt_per_K": {"900 K": -326}, "undoped_seebeck_coefficient_with_scattering_by_density_of_states_microvolt_per_K": {"900 K": -188}, "undoped_seebeck_coefficient_by_axis_microvolt_per_K": {"a": {"900 K": -322}, "c": {"900 K": -332}}, "undoped_conductivity_over_relaxation_time_1e18_per_ohm_m_s": {"900 K": 1.9e-05}, "undoped_conductivity_over_relaxation_time_by_axis_1e18_per_ohm_m_s": {"a": {"900 K": 1.9e-05}, "c": {"900 K": 1.9e-05}}, "undoped_carriers_of_each_sign_per_cm3": {"900 K": 160000000000000.0}, "fermi_level_below_the_valence_band_top_eV": {"300 K": [-0.07, 0.0, 0.1, 0.41], "600 K": [-0.19, -0.07, 0.08, 0.4], "900 K": [-0.34, -0.16, 0.04, 0.38]}, "conductivity_mass_in_electron_masses": {"300 K": [0.51, 0.51, 0.54, 0.77], "600 K": [0.54, 0.55, 0.57, 0.8], "900 K": [0.59, 0.59, 0.61, 0.84]}, "seebeck_mass_in_electron_masses": {"300 K": [0.72, 0.73, 0.75, 0.71], "600 K": [0.75, 0.75, 0.76, 0.75], "900 K": [0.76, 0.76, 0.77, 0.78]}, "highest_power_factor_over_relaxation_time_1e10_W_per_m_K2_s": {"300 K": 5.2, "600 K": 14, "900 K": 23}, "doping_at_that_power_factor_per_cm3": {"300 K": 5e+19, "600 K": 1e+20, "900 K": 2e+20}, "seebeck_coefficient_at_that_power_factor_microvolt_per_K": {"300 K": 133, "600 K": 139, "900 K": 151}, "gap_of_these_bands_eV": 2.07}, "ground_state": {"method": "r²SCAN+rVV10", "program": "dft", "energy_above_hull_meV_per_atom": 6, "magnetic_order": "none"}, "notes_on_the_results": {"notes": ["The bands are r²SCAN's, corrected by a fit to HSE06's own levels at 37 k-points. Near the edges the fit misses a point that is left out of it by about 2 meV, on average.", "The bands have a gap of 2.07 eV, against a gap of 1.77 eV in r²SCAN with spin–orbit coupling.", "Within 0.3 eV of their top, the valence bands have maxima at Γ (one valley, shared by 2 bands).", "The sums count the calculated bands' states within 1.2 eV of the band edges, with BoltzTraP2's limit on the Fermi function's argument (fd._FD_XMAX) set to 60. For the second set, our script finds the mean squared velocity at each energy in bins of 0.005 meV, on up to eight randomly shifted k-meshes.", "BoltzTraP2 interpolated the bands from 481 k-points that symmetry leaves distinct, and misses further points near the edges by about 1 meV. The crystal's lattice planes lie up to 11.4 Å apart, so each k-point near a band edge was put on a line of 12 across the zone, at right angles to those planes. As a check, the sums were repeated with lines of half as many, and with a Fourier series that is smoother from one line to the next, each time with other random shifts. That changes the given tables of Seebeck coefficients and conductivities by 5% or less, with a coefficient's size taken as at least 86 μV/K and at most 500.", "The undoped values hang on the gap, and the coefficient above all on the assumption that electrons and holes have the same relaxation time. At 900 K they hold only for a perfect crystal, since a real one's defects can outnumber so few carriers. At 300 and 600 K so few carriers cross the gap that they aren't given."]}, "run_times": {"this_property": ["r²SCAN single point, 2 runs (6 atoms): 6 s (50 k-points) and 8 s (243 k-points) on 4 vCPUs (AMD EPYC).", "r²SCAN single point with band energies, 2 runs (6 atoms, 50 k-points): 7 s (bands at 20 k-points) and 9 s (bands at 52 k-points) on 4 vCPUs (AMD EPYC).", "r²SCAN+SOC single point with band energies, 3 runs (6 atoms, 50 k-points): from 11 s (bands at 31 k-points) to 32 s (bands at 102 k-points) on 16 vCPUs, summing to 54 s.", "r²SCAN+SOC single point with band energies, 2 runs (6 atoms, 50 k-points): 16 s (bands at 3 k-points) and 21 s (bands at 7 k-points) on 4 vCPUs (Intel Xeon).", "Gaussian-process model of a hybrid's correction to the bands, 3 runs: 1 to 2 s each on 4 vCPUs (AMD EPYC), summing to 4 s.", "HSE06+SOC single point with band energies, 2 runs (6 atoms, 36 k-points, light settings): 60 s (bands at 12 k-points) and 3.1 min (bands at 18 k-points) on 16 vCPUs.", "r²SCAN+SOC single point with band energies, 2 runs (6 atoms, 50 k-points, bands at 139 k-points): 68 to 75 s each on 16 vCPUs (Intel Xeon).", "BoltzTraP2, band interpolation and Boltzmann transport, 3 runs (6 atoms, 7 bands): from 9 s (394 irreducible k-points) to 12 s (481 irreducible k-points) on 4 vCPUs (AMD EPYC), summing to 30 s.", "BoltzTraP2, band interpolation and search for valleys (6 atoms, 7 bands, 209 irreducible k-points): 4 s on 4 vCPUs (AMD EPYC).", "Together these used 2.1 vCPU-hours."]}}